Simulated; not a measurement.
{"formula": "Zr3InN", "space_group": "P-1", "property": "orbital make-up of the electronic states", "method": {"name": "r²SCAN, with Löwdin's projections of the states", "program": "our DFT code", "known_error": "In our tests on 61 crystals, our DFT code and VASP agreed within 0.05 eV on a centre and 1 point on a share nine times in ten, but another choice of orbitals often changes a share by 10 to 60% of itself, and typically moves a centre by 0.1 eV, or by 0.3 for an early metal's d and 0.7 for a metal's p."}, "notes": ["Our DFT code projects the states on free atoms' orbitals, made orthogonal by Löwdin's method, and our own script averages over energy, so counts and shares are approximate.", "A shell's centre is the mean energy of the middle 80% of its filled states, over all its element's atoms, and its marks are the means around their 10% and 90% points. Its count includes its share of the bonds, so a formally empty shell has one too.", "What a shell has below the lowest energy that is counted, as in the 2s bands of N, O and F, is left out, so its count can be short.", "Energies are from the Fermi level, and states are counted down to −12 eV, or −17 for In 5s. A shell may have gaps between its marks, so its centre is a mean and needn't be a level. Weight in a distant band can pull a mark far out, and the centre too.", "Densities of states are of both spins, and are converged to about 5%, except beside narrow peaks and in dips. Those at the Fermi level are averaged over about 0.1 eV, so beside a steep edge they take in its tail.", "The rest of the states lies in shells that aren't named, such as most elements' outer s, or in no orbital, as between the atoms. Most metals' empty p shells aren't projected on, so their neighbours' counts and shares take in part of that weight.", "These states are calculated without spin–orbit coupling, which would split In 5p.", "The remaining notes are on the crystal's structure and ground state.", "r²SCAN can give a metal moments that are too large, or that the real one lacks, and can choose the wrong order."], "caution": "The crystal's structure or ground state is in some doubt; see the notes after the results.", "values": {"filled_shells": {"Zr 4d": {"electrons_per_atom": 2.9, "centre_eV": -2.01, "lower_mark_eV": -5.4, "upper_mark_eV": -0.3}, "In 5s": {"electrons_per_atom": 1.1, "centre_eV": -6.05, "lower_mark_eV": -8.1, "upper_mark_eV": -3.1}, "In 5p": {"electrons_per_atom": 2.4, "centre_eV": -2.52, "lower_mark_eV": -5.9, "upper_mark_eV": -0.9}, "N 2p": {"electrons_per_atom": 4.0, "centre_eV": -5.09, "lower_mark_eV": -5.9, "upper_mark_eV": -3.9}}, "states_at_the_fermi_level_per_eV_per_atom": 0.47, "mean_states_per_eV_per_atom_in_ranges_from_the_fermi_level": {"−1.5 to 0 eV": 0.7, "−0.3 to 0 eV": 0.61, "0 to 0.3 eV": 0.56, "0 to 1.5 eV": 0.56}, "shares_at_the_fermi_level_percent": {"Zr 4d": 84, "In 5p": 6, "N 2p": 3, "In 5s": 1, "the rest": 7}, "states_at_the_fermi_level_per_eV_per_atom_of_its_element": {"Zr 4d": 0.65, "In 5s": 0.015, "In 5p": 0.13, "N 2p": 0.061}}, "structure": {"cell": {"a": 3.246, "b": 7.362, "c": 7.973, "alpha": 84.99, "beta": 90.31, "gamma": 79.09}, "sites": [["Zr", "1a", 0, 0, 0], ["Zr", "1h", 0.5, 0.5, 0.5], ["Zr", "2i", 0.1259, 0.2765, 0.2508], ["Zr", "2i", 0.201, 0.113, 0.6259], ["In", "2i", 0.4865, 0.3574, 0.8789], ["N", "2i", 0.3317, 0.813, 0.5626]], "relaxed_in": "r²SCAN", "starting_structure": "a calculated one from the Alexandria database"}, "ground_state": {"method": "r²SCAN", "program": "our DFT code", "energy_above_hull_meV_per_atom": 103, "magnetic_order": "ferromagnetic", "kind_of_order_is_decided_in_this_method": false}, "notes_on_the_results": {"notes": ["Within 1.5 eV of the Fermi level the density of states, per eV and atom and averaged over about 0.1 eV, is highest (0.80) at −1.15 eV. It stays above half of that from −2.48 to +0.53 eV, which reaches beyond those 1.5 eV. Within 1.5 eV of the Fermi level it is lowest (0.38) at +0.55 eV.", "The remaining notes are on the crystal's structure and ground state.", "The crystal lies 103 meV per atom above another structure of this formula, one built by analogy with a form of Zr₃AlN, in space group Cmcm.", "The magnetic order is undecided, since the lowest states are too close to rank with confidence."]}, "run_times": {"this_property": ["Our DFT code, r²SCAN single point with density of states, 2 runs (10 atoms, 275 k-points, 1,701-point k-mesh for the density of states, spin-polarised): 1.9 to 4.0 min each on 16 vCPUs."]}}